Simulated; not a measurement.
{"formula": "Fe2Ni4Al27", "space_group": "P1", "property": "relaxed structure and formation energy", "method": {"name": "r²SCAN", "program": "dft", "known_error": "On alloys and other crystals with few anions or none in our tests, it missed measured formation enthalpies by 0.05 eV per atom and volumes by 1.5% on average. Its competing phases and elements may have used any of our builds. Put on one zero, their energies agreed within 0.13 meV per atom in nine of ten, but about one magnetic run in fifty ended in another state."}, "notes": ["A learned potential took the relaxation's first steps, and DFT finished it. No distortion of lower symmetry was looked for, except any that an order of spins or orbitals brings, so the crystal may be unstable against one.", "The hull is built from a list of measured and predicted phases of these elements, in the same method. Most of those were relaxed by a learned potential and then loosely by DFT, which in a few left the potential's cell as it was.", "In our tests the cohesive energies of 22 transition metals missed by 0.4 eV per atom on average, and a compound carries its elements' errors in proportion.", "The states at the Fermi level are averaged over about 0.1 eV.", "A label such as Fe1 counts that element's sites, in the structure's order.", "The formation energy is relative to ferromagnetic bcc Fe, ferromagnetic fcc Ni and fcc Al.", "Our list of phases has no other structure of this formula, so none was compared.", "The relaxed crystal is itself among the listed phases, one from the Materials Project.", "r²SCAN puts the magnetic metals Cr, Fe and Co too low in energy beside many of their compounds, so one that has been made can seem unstable, most of all where that element is among its competing phases. In our tests, the formation energies of CoSb, Co₂P, Zr₂Co, HfCo₂, FeGe, FeSi and Cr₃Si lay about 0.1 to 0.2 eV per atom above measured ones, but those of Pt's alloys with Cr or Fe (CrPt₃, FePt, FePt₃ and Fe₃Pt) lay about as far below."], "values": {"formation_energy_eV_per_atom": -0.255, "energy_above_hull_meV_per_atom": 2, "cohesive_energy_eV_per_atom": 4.04, "band_gap_eV": 0.0, "states_at_fermi_level_per_eV_per_atom": 0.24, "unenhanced_sommerfeld_coefficient_mJ_per_K2_per_mol_of_atoms": 0.58, "density_g_per_cm3": 3.64, "volume_Å3_per_atom": 14.84, "magnetic_order": "none", "dimensions_of_bonding": 3, "is_polar": true, "nearest_neighbours_Å": {"Fe–Al": 2.35, "Ni–Al": 2.39}, "neighbours": {"Fe1, Fe2, Fe3 and Fe4": "9 Al at 2.35 to 2.48 Å", "Ni1, Ni2, Ni3, Ni4, Ni5, Ni6, Ni7 and Ni8": "9 Al at 2.39 to 2.56 Å", "Al1, Al2, Al3, Al6, Al19, Al20, Al21, Al24, Al25, Al26, Al49, Al50, Al51, Al52, Al53 and Al54": "1 Fe at 2.43 to 2.48 Å, 1 Ni at 2.48 to 2.56 Å and 10 Al at 2.67 to 3.14 Å", "Al4, Al5, Al22, Al23, Al27, Al28, Al29 and Al30": "2 Ni at 2.46 to 2.51 Å and 10 Al at 2.68 to 3.13 Å", "Al7, Al8, Al13, Al14, Al34, Al35, Al45 and Al47": "1 Fe at 2.41 to 2.44 Å, 1 Ni at 2.45 to 2.50 Å and 8 Al at 2.65 to 3.13 Å", "Al9, Al11, Al16, Al17, Al18, Al31, Al32, Al33, Al44, Al46 and Al48": "2 Ni at 2.43 to 2.48 Å and 8 Al at 2.69 to 3.13 Å", "Al10": "2 Ni at 2.44 and 2.48 Å and 12 Al at 2.71 to 3.35 Å", "Al12, Al15, Al36 and Al43": "2 Fe at 2.42 to 2.46 Å and 8 Al at 2.64 to 3.02 Å", "Al37, Al38, Al39 and Al40": "1 Fe at 2.35 to 2.37 Å, 1 Ni at 2.39 to 2.40 Å and 8 Al at 2.64 to 2.79 Å", "Al41 and Al42": "2 Ni at 2.39 to 2.40 Å (178° apart) and 8 Al at 2.67 to 2.77 Å"}, "lowest_mixture_of_other_formulas": [{"formula": "NiAl3", "space_group": "Pnma", "share_of_atoms": 0.485, "formation_energy_eV_per_atom": -0.412, "structure_is_from": "the Materials Project"}, {"formula": "Fe4Al13", "space_group": "C2/m", "share_of_atoms": 0.258, "formation_energy_eV_per_atom": -0.221, "structure_is_from": "the Materials Project"}, {"formula": "Al", "share_of_atoms": 0.258}], "energy_above_that_mixture_meV_per_atom": 2}, "structure": {"cell": {"a": 6.173, "b": 6.24, "c": 25.546, "alpha": 90.09, "beta": 95.43, "gamma": 90.01}, "sites": [["Fe", "1a", 0, 0, 0], ["Fe", "1a", 0.0008, 0.9989, 0.3339], ["Fe", "1a", 0.002, 0.0007, 0.6668], ["Fe", "1a", 0.4732, 0.4989, 0.2776], ["Ni", "1a", 0.0037, 0.2596, 0.8332], ["Ni", "1a", 0.0061, 0.2605, 0.5002], ["Ni", "1a", 0.4702, 0.5019, 0.9445], ["Ni", "1a", 0.4735, 0.5028, 0.611], ["Ni", "1a", 0.4736, 0.7638, 0.4448], ["Ni", "1a", 0.4735, 0.7617, 0.1112], ["Ni", "1a", 0.4741, 0.7633, 0.7777], ["Ni", "1a", 0.9998, 0.2617, 0.1662], ["Al", "1a", 0.1224, 0.6876, 0.3865], ["Al", "1a", 0.1256, 0.6885, 0.0534], ["Al", "1a", 0.1273, 0.6882, 0.7195], ["Al", "1a", 0.1277, 0.578, 0.8873], ["Al", "1a", 0.13, 0.5788, 0.5537], ["Al", "1a", 0.1319, 0.5745, 0.2223], ["Al", "1a", 0.1351, 0.3466, 0.9772], ["Al", "1a", 0.1377, 0.3467, 0.6436], ["Al", "1a", 0.1381, 0.9081, 0.478], ["Al", "1a", 0.1392, 0.907, 0.8116], ["Al", "1a", 0.1424, 0.9123, 0.1454], ["Al", "1a", 0.1453, 0.3419, 0.3101], ["Al", "1a", 0.327, 0.8542, 0.9666], ["Al", "1a", 0.3288, 0.8551, 0.6331], ["Al", "1a", 0.329, 0.8432, 0.301], ["Al", "1a", 0.332, 0.413, 0.7994], ["Al", "1a", 0.3333, 0.4127, 0.1337], ["Al", "1a", 0.3326, 0.4137, 0.4652], ["Al", "1a", 0.3408, 0.0745, 0.3892], ["Al", "1a", 0.3416, 0.0773, 0.0561], ["Al", "1a", 0.342, 0.0787, 0.7227], ["Al", "1a", 0.3499, 0.1844, 0.8903], ["Al", "1a", 0.3526, 0.1859, 0.5564], ["Al", "1a", 0.3515, 0.1872, 0.2244], ["Al", "1a", 0.5207, 0.7704, 0.2096], ["Al", "1a", 0.5237, 0.4959, 0.373], ["Al", "1a", 0.5236, 0.4921, 0.0413], ["Al", "1a", 0.5258, 0.4921, 0.7077], ["Al", "1a", 0.5273, 0.7737, 0.5414], ["Al", "1a", 0.5259, 0.7727, 0.875], ["Al", "1a", 0.6454, 0.0921, 0.1468], ["Al", "1a", 0.6466, 0.0966, 0.8123], ["Al", "1a", 0.6483, 0.0976, 0.4786], ["Al", "1a", 0.6529, 0.1669, 0.6447], ["Al", "1a", 0.6513, 0.1663, 0.9785], ["Al", "1a", 0.6534, 0.173, 0.3114], ["Al", "1a", 0.7311, 0.8893, 0.3872], ["Al", "1a", 0.737, 0.8852, 0.7216], ["Al", "1a", 0.7384, 0.8849, 0.0558], ["Al", "1a", 0.7401, 0.3892, 0.2232], ["Al", "1a", 0.7412, 0.3883, 0.5554], ["Al", "1a", 0.7401, 0.3872, 0.8894], ["Al", "1a", 0.8206, 0.6737, 0.2993], ["Al", "1a", 0.8259, 0.5897, 0.4638], ["Al", "1a", 0.8262, 0.6736, 0.9663], ["Al", "1a", 0.8275, 0.5905, 0.7981], ["Al", "1a", 0.8287, 0.675, 0.6323], ["Al", "1a", 0.8302, 0.594, 0.1321], ["Al", "1a", 0.9456, 0.9964, 0.9045], ["Al", "1a", 0.9486, 0.9977, 0.5711], ["Al", "1a", 0.9498, 0.269, 0.0687], ["Al", "1a", 0.951, 0.2691, 0.7352], ["Al", "1a", 0.9505, 0.9958, 0.2381], ["Al", "1a", 0.9539, 0.2697, 0.4017]], "relaxed_in": "r²SCAN", "before_relaxation": {"source": "a calculated one from the Materials Project", "space_group": "P1", "cell": {"a": 6.16, "b": 6.239, "c": 25.521, "alpha": 90.08, "beta": 95.48, "gamma": 90.03}, "sites": [["Fe", "1a", 0, 0, 0], ["Fe", "1a", 0.0002, 0.9995, 0.3339], ["Fe", "1a", 0.0008, 0.0005, 0.6669], ["Fe", "1a", 0.473, 0.4998, 0.2776], ["Ni", "1a", 0.0037, 0.2591, 0.8333], ["Ni", "1a", 0.0051, 0.2597, 0.5001], ["Ni", "1a", 0.4701, 0.502, 0.9446], ["Ni", "1a", 0.4721, 0.5025, 0.6111], ["Ni", "1a", 0.4732, 0.7623, 0.4448], ["Ni", "1a", 0.4737, 0.7611, 0.1113], ["Ni", "1a", 0.474, 0.7622, 0.7779], ["Ni", "1a", 0.9996, 0.2612, 0.1662], ["Al", "1a", 0.1222, 0.6872, 0.3864], ["Al", "1a", 0.1254, 0.6881, 0.0533], ["Al", "1a", 0.1263, 0.6878, 0.7196], ["Al", "1a", 0.1276, 0.5774, 0.8873], ["Al", "1a", 0.1289, 0.5776, 0.5538], ["Al", "1a", 0.1317, 0.5745, 0.222], ["Al", "1a", 0.1347, 0.3467, 0.9773], ["Al", "1a", 0.1363, 0.3466, 0.6439], ["Al", "1a", 0.1379, 0.9074, 0.4781], ["Al", "1a", 0.1396, 0.9063, 0.8118], ["Al", "1a", 0.1419, 0.9116, 0.1453], ["Al", "1a", 0.1446, 0.3427, 0.3103], ["Al", "1a", 0.3275, 0.8544, 0.9666], ["Al", "1a", 0.3282, 0.8549, 0.6332], ["Al", "1a", 0.3286, 0.844, 0.3008], ["Al", "1a", 0.3322, 0.4121, 0.7996], ["Al", "1a", 0.3328, 0.412, 0.1335], ["Al", "1a", 0.3326, 0.4125, 0.4655], ["Al", "1a", 0.3404, 0.0743, 0.3894], ["Al", "1a", 0.3414, 0.0771, 0.0562], ["Al", "1a", 0.3409, 0.0783, 0.723], ["Al", "1a", 0.35, 0.1837, 0.8905], ["Al", "1a", 0.351, 0.1845, 0.5567], ["Al", "1a", 0.3511, 0.1873, 0.2245], ["Al", "1a", 0.5203, 0.7701, 0.2095], ["Al", "1a", 0.5232, 0.4965, 0.373], ["Al", "1a", 0.5239, 0.4919, 0.0414], ["Al", "1a", 0.5248, 0.4918, 0.7078], ["Al", "1a", 0.5265, 0.7721, 0.5415], ["Al", "1a", 0.5261, 0.7716, 0.8751], ["Al", "1a", 0.645, 0.0918, 0.1467], ["Al", "1a", 0.6463, 0.0954, 0.8125], ["Al", "1a", 0.6472, 0.0957, 0.4789], ["Al", "1a", 0.6519, 0.1674, 0.6448], ["Al", "1a", 0.6516, 0.167, 0.9785], ["Al", "1a", 0.6529, 0.1741, 0.3116], ["Al", "1a", 0.7317, 0.8894, 0.3875], ["Al", "1a", 0.7358, 0.8846, 0.7215], ["Al", "1a", 0.7377, 0.8846, 0.0556], ["Al", "1a", 0.7392, 0.3893, 0.2231], ["Al", "1a", 0.7396, 0.3873, 0.5554], ["Al", "1a", 0.7396, 0.3869, 0.8893], ["Al", "1a", 0.8203, 0.6746, 0.2993], ["Al", "1a", 0.8258, 0.589, 0.464], ["Al", "1a", 0.8268, 0.6734, 0.9662], ["Al", "1a", 0.8275, 0.59, 0.7982], ["Al", "1a", 0.8282, 0.6743, 0.6324], ["Al", "1a", 0.8303, 0.5933, 0.1319], ["Al", "1a", 0.9452, 0.9964, 0.9045], ["Al", "1a", 0.9468, 0.9973, 0.5712], ["Al", "1a", 0.9494, 0.268, 0.0687], ["Al", "1a", 0.9498, 0.2683, 0.7353], ["Al", "1a", 0.95, 0.9965, 0.2381], ["Al", "1a", 0.9535, 0.2696, 0.4018]]}}, "notes_on_the_results": {"notes": ["No lower state came from starting with parallel or opposed spins."]}, "run_times": {"relaxation_and_ground_state": ["The learned potential PET-OMat, first guess at the structure, which DFT may not use (66 atoms): 9 s on 4 vCPUs (Intel Xeon).", "r²SCAN single point, 27 runs: from 37 s (66 atoms, 36 k-points, light settings) to 13 min (132 atoms, 18 k-points, spin-polarised, light settings) on 16 vCPUs, summing to 97 min.", "r²SCAN relaxation, 4 runs (66 atoms): from 97 s (96 k-points, 4 steps) to 6.2 min (36 k-points, spin-polarised, 8 steps) on 16 vCPUs, summing to 14 min.", "r²SCAN single point with band energies (66 atoms, 50 k-points, bands at 134 k-points): 3.6 min on 16 vCPUs (Intel Xeon).", "Together these used 31 vCPU-hours."]}}